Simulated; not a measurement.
{"material": "Ag(001) on Al₂SiO₅(001) (andalusite structure)", "family": "metal films on oxides and halides", "design": {"metal": "Ag(001)", "substrate": "Al2SiO5(001)"}, "interface": "Ag(001) on Al₂SiO₅(001) (andalusite structure)", "metal_structure": "fcc", "model": "A clean film on a clean face, at 0 K. It is strained to a common cell with at least six of its atoms to a layer, and never to a smaller one or a multiple of that, even where the two lattices match, so it usually meets the face at many different sites. The work of adhesion is the work to part them, or twice the metal's surface energy if that is less. The contact angle follows from it by the Young–Dupré equation.", "method": "r²SCAN+rVV10 with PAW at 450 eV, in the DFT code. The learned potential PET-MAD searched for the face's reconstruction and the film's placing, and DFT relaxed the lowest that it found, with the ceramic's lower half held and the film's outer layers rigid. There is no dipole correction. Each material's crystal and surface energy, and an insulator's band edges, were calculated once beforehand, and aren't among this design's timed runs.", "check_against_measurements": {"summary": "The work of adhesion was compared with published wetting, mostly read at second hand (Harding 1970, Ogino 1973, Li 1992, Gladkikh 2015, and others). Nearly all is of liquid drops, whose works were divided by 0.78, the median ratio of the liquids' measured tensions to the calculated surface energies. On 46 pairs, changes were 0.73 J/m² off, against 0.84 for predicting none, but changes of substrate alone were no better than predicting none, and Fe, Co and Ni on silica came out about 1 J/m² too low. So the least change is supported only for a change of metal. A single contact angle, fitted to all pairs, does better, at 0.60. Pairs that reacted in the laboratory were left out, though some are allowed here, such as Ti on MgO. The angle was not scored, and the height and the barrier are unchecked. Three pairs that were found later, on Y₂O₃ and BaTiO₃, were missed by 0.4 to 0.6 J/m², and leave those figures nearly as they are. Only 16 of the listed crystals were compared, so the rest are unchecked, as are films of Sb, Bi and compounds.", "properties": {"work of adhesion": {"bar": "missed, with an error in a change of 0.73 J/m² where at most 0.45 was allowed, and 73% of signs right where 80% were needed", "least_change_taken_as_resolved": "0.8 J/m²"}}, "failed": {"a work of adhesion's change between two substrates": "an error in a change of 0.68 J/m², against a bar of 0.45 and 0.60 for predicting no change"}}, "known_limit": "The work to part is the strained film's, while the metal's surface energy is the unstrained one. The contact angle, the cap on the work of adhesion and any interface energy therefore mix the two, and may be biased where the strain changes the film's area by over 5%, as it does in this cell. The size of that bias wasn't calculated.", "work_of_adhesion_J_per_m2": 0.74, "work_to_part_J_per_m2": 0.74, "work_to_part_before_sides_relax_J_per_m2": 0.96, "work_to_part_by_PET_MAD_J_per_m2": 0.42, "given_back_as_sides_relax_J_per_m2": {"film": 0.02, "ceramic": 0.19}, "contact_angle_degrees": 115, "metal_surface_energy_J_per_m2": 1.29, "ceramic_surface_energy_mean_of_both_faces_J_per_m2": 1.87, "first_layer_above_highest_ceramic_atom_angstrom": 2.05, "first_layer_to_nearest_ceramic_atom": {"Ag–Al": {"least_angstrom": 2.65, "mean_angstrom": 3.54, "film_atoms": 8, "film_atoms_near_the_least": 2, "near_means_within_angstrom": 0.35}, "Ag–O": {"least_angstrom": 2.36, "mean_angstrom": 3.02, "film_atoms": 8, "film_atoms_near_the_least": 2, "near_means_within_angstrom": 0.35}, "Ag–Si": {"least_angstrom": 3.53, "mean_angstrom": 4.08, "film_atoms": 8, "film_atoms_near_the_least": 4, "near_means_within_angstrom": 0.35}}, "in_the_top_angstrom_of_a_cell_of_the_bare_face": "2 O and 1 Al", "area_angstrom2": 61.2, "film_principal_strains": [-0.0333, -0.047], "angle_as_laid_between_film_shortest_in_plane_bond_and_face_shortest_repeat_degrees": 45.4, "k_mesh": [3, 3, 1], "electron_barrier_with_HSE06_edges_eV": 3.47, "ceramic_HSE06_gap_on_its_mesh_eV": 6.85, "barrier_range_over_the_middle_atoms_eV": 0.46, "barrier_definition": "The bulk's HSE06 conduction edge, lined up on the electrostatic potential at the slab's middle atoms, less the slab's r²SCAN+rVV10 Fermi level. The range is the span of those atoms' line-ups. That span is between single sites of a thin, relaxed slab, and isn't the mean's error. In 173 test designs the innermost atoms alone moved the mean by at most about 0.25 eV.", "bulk_HSE06_and_r2SCAN_edges_seconds_on_16_CPUs": 148, "crystals": ["Al₂SiO₅ is indexed in Pnnm, with a = 7.768 Å, b = 7.879 Å, c = 5.551 Å, as DFT relaxed it. It started from the Crystallography Open Database's entry 2101671, which PET-MAD relaxed first."], "structure_relaxed_by_PET_MAD": {"cell_angstrom": [[7.768, 0.0, 0.0], [0.0, 7.879, 0.0], [0.0, 0.0, 30.566]], "elements": ["Al", "O", "O", "Al", "Al", "Si", "Si", "O", "O", "O", "O", "O", "O", "O", "O", "Al", "Al", "O", "O", "Al", "Al", "Si", "Si", "O", "O", "O", "O", "O", "O", "O", "O", "Al", "Al", "O", "O", "Al", "Al", "Si", "Si", "O", "O", "O", "O", "O", "O", "O", "O", "Al", "Al", "O", "O", "Al", "Al", "Si", "Si", "O", "O", "O", "O", "O", "O", "O", "O", "Al", "Ag", "Ag", "Ag", "Ag", "Ag", "Ag", "Ag", "Ag", "Ag", "Ag", "Ag", "Ag", "Ag", "Ag", "Ag", "Ag", "Ag", "Ag", "Ag", "Ag", "Ag", "Ag", "Ag", "Ag", "Ag", "Ag", "Ag", "Ag", "Ag", "Ag", "Ag", "Ag"], "positions_angstrom": [[3.882, 3.94, 5.781], [5.34, 4.949, 5.5], [2.424, 2.93, 5.5], [4.742, 1.068, 7.112], [3.022, 6.811, 7.112], [5.856, 5.852, 6.768], [1.908, 2.027, 6.769], [4.606, 2.804, 6.947], [3.159, 5.075, 6.948], [4.769, 7.152, 6.786], [2.995, 0.728, 6.786], [7.257, 6.596, 6.926], [0.507, 1.283, 6.926], [2.207, 2.88, 8.186], [5.558, 5.0, 8.186], [3.883, 3.939, 8.313], [7.766, 7.879, 8.181], [5.929, 0.99, 8.385], [1.835, 6.888, 8.385], [1.029, 2.822, 9.602], [6.737, 5.057, 9.601], [1.882, 5.896, 9.686], [5.884, 1.982, 9.685], [0.576, 1.08, 9.642], [7.191, 6.799, 9.642], [0.799, 4.712, 9.605], [6.967, 3.167, 9.603], [3.291, 5.039, 9.689], [4.476, 2.84, 9.689], [1.781, 6.835, 10.994], [5.987, 1.044, 10.994], [0.0, 0.0, 11.006], [3.884, 3.94, 11.097], [5.665, 4.984, 11.109], [2.103, 2.895, 11.109], [4.909, 1.108, 12.478], [2.857, 6.772, 12.48], [5.782, 5.922, 12.419], [1.983, 1.958, 12.42], [4.472, 2.864, 12.461], [3.292, 5.014, 12.463], [4.686, 7.101, 12.485], [3.08, 0.779, 12.49], [7.181, 6.788, 12.443], [0.586, 1.09, 12.444], [2.019, 2.928, 13.736], [5.743, 4.953, 13.736], [3.878, 3.938, 13.893], [7.767, -0.001, 13.851], [6.077, 1.066, 13.912], [1.688, 6.816, 13.916], [0.86, 2.854, 15.051], [6.896, 5.027, 15.054], [2.014, 5.928, 15.284], [5.746, 1.949, 15.281], [0.668, 1.119, 15.251], [7.091, 6.762, 15.251], [0.896, 4.662, 15.325], [6.86, 3.219, 15.333], [3.413, 5.194, 15.163], [4.345, 2.68, 15.158], [1.637, 6.841, 16.581], [6.115, 1.035, 16.579], [7.762, 0.002, 16.513], [8.693, 4.996, 18.641], [6.79, 3.025, 18.644], [8.703, 8.944, 18.798], [6.76, 6.933, 18.808], [4.831, 4.976, 18.637], [10.634, 3.021, 18.642], [4.829, 8.935, 18.594], [10.66, 6.965, 18.599], [10.647, 4.989, 20.792], [8.711, 3.034, 20.85], [10.689, 8.937, 20.811], [8.736, 6.958, 20.869], [6.762, 4.98, 20.854], [4.827, 3.024, 20.792], [6.737, 8.934, 20.867], [4.783, 6.956, 20.811], [8.708, 4.993, 23.028], [6.766, 3.023, 23.028], [8.708, 8.932, 23.028], [6.766, 6.962, 23.028], [4.824, 4.993, 23.028], [10.65, 3.023, 23.028], [4.824, 8.932, 23.028], [10.65, 6.962, 23.028], [10.65, 4.993, 25.066], [8.708, 3.023, 25.066], [10.65, 8.932, 25.066], [8.708, 6.962, 25.066], [6.766, 4.993, 25.066], [4.824, 3.023, 25.066], [6.766, 8.932, 25.066], [4.824, 6.962, 25.066]]}, "structure_relaxed_by_DFT": {"cell_angstrom": [[7.768, 0.0, 0.0], [0.0, 7.879, 0.0], [0.0, 0.0, 30.566]], "elements": ["Al", "O", "O", "Al", "Al", "Si", "Si", "O", "O", "O", "O", "O", "O", "O", "O", "Al", "Al", "O", "O", "Al", "Al", "Si", "Si", "O", "O", "O", "O", "O", "O", "O", "O", "Al", "Al", "O", "O", "Al", "Al", "Si", "Si", "O", "O", "O", "O", "O", "O", "O", "O", "Al", "Al", "O", "O", "Al", "Al", "Si", "Si", "O", "O", "O", "O", "O", "O", "O", "O", "Al", "Ag", "Ag", "Ag", "Ag", "Ag", "Ag", "Ag", "Ag", "Ag", "Ag", "Ag", "Ag", "Ag", "Ag", "Ag", "Ag", "Ag", "Ag", "Ag", "Ag", "Ag", "Ag", "Ag", "Ag", "Ag", "Ag", "Ag", "Ag", "Ag", "Ag", "Ag", "Ag"], "positions_angstrom": [[3.882, 3.94, 5.781], [5.34, 4.949, 5.5], [2.424, 2.93, 5.5], [4.742, 1.068, 7.112], [3.022, 6.811, 7.112], [5.856, 5.852, 6.768], [1.908, 2.027, 6.769], [4.606, 2.804, 6.947], [3.159, 5.075, 6.948], [4.769, 7.152, 6.786], [2.995, 0.728, 6.786], [7.257, 6.596, 6.926], [0.507, 1.283, 6.926], [2.207, 2.88, 8.186], [5.558, 5.0, 8.186], [3.883, 3.939, 8.313], [7.766, 7.879, 8.181], [5.929, 0.99, 8.385], [1.835, 6.888, 8.385], [1.029, 2.822, 9.602], [6.737, 5.057, 9.601], [1.882, 5.896, 9.686], [5.884, 1.982, 9.685], [0.576, 1.08, 9.642], [7.191, 6.799, 9.642], [0.799, 4.712, 9.605], [6.967, 3.167, 9.603], [3.291, 5.039, 9.689], [4.476, 2.84, 9.689], [1.781, 6.835, 10.994], [5.987, 1.044, 10.994], [0.0, 0.0, 11.006], [3.884, 3.94, 11.097], [5.665, 4.984, 11.109], [2.103, 2.895, 11.109], [4.906, 1.112, 12.483], [2.86, 6.768, 12.484], [5.785, 5.922, 12.425], [1.982, 1.958, 12.426], [4.468, 2.863, 12.452], [3.299, 5.017, 12.452], [4.684, 7.1, 12.484], [3.082, 0.78, 12.486], [7.181, 6.79, 12.432], [0.586, 1.089, 12.432], [2.019, 2.929, 13.739], [5.746, 4.951, 13.739], [3.883, 3.94, 13.888], [7.766, 0.001, 13.85], [6.074, 1.066, 13.897], [1.693, 6.815, 13.899], [0.87, 2.851, 15.068], [6.895, 5.028, 15.066], [2.018, 5.93, 15.269], [5.746, 1.949, 15.268], [0.665, 1.115, 15.228], [7.099, 6.765, 15.228], [0.897, 4.666, 15.32], [6.867, 3.213, 15.322], [3.419, 5.198, 15.146], [4.346, 2.682, 15.143], [1.642, 6.838, 16.57], [6.114, 1.038, 16.567], [7.765, 0.002, 16.5], [8.721, 4.97, 18.574], [6.78, 3.058, 18.582], [8.681, 8.963, 18.753], [6.792, 6.91, 18.765], [4.827, 4.99, 18.584], [10.644, 3.003, 18.585], [4.854, 8.925, 18.564], [10.652, 6.984, 18.572], [10.657, 4.991, 20.744], [8.72, 3.039, 20.789], [10.682, 8.932, 20.76], [8.732, 6.953, 20.823], [6.762, 4.97, 20.796], [4.823, 3.018, 20.742], [6.75, 8.937, 20.824], [4.798, 6.957, 20.758], [8.709, 4.99, 22.942], [6.767, 3.02, 22.942], [8.709, 8.93, 22.942], [6.767, 6.96, 22.942], [4.825, 4.99, 22.942], [10.651, 3.02, 22.942], [4.825, 8.93, 22.942], [10.651, 6.96, 22.942], [10.651, 4.99, 24.979], [8.709, 3.02, 24.979], [10.651, 8.93, 24.979], [8.709, 6.96, 24.979], [6.767, 4.99, 24.979], [4.825, 3.02, 24.979], [6.767, 8.93, 24.979], [4.825, 6.96, 24.979]]}, "run_times": ["search of a film's placings with PET-MAD (96 atoms): 81 s on 16 vCPUs (AMD EPYC).", "r²SCAN+rVV10 relaxation of a slab, 5 runs (32 to 96 atoms): 30 to 117 s each on 16 vCPUs (AMD EPYC).", "r²SCAN+rVV10 levels of a slab (96 atoms): 46 s on 16 vCPUs (AMD EPYC)."]}